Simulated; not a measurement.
{"formula": "Y2IrPt3Ge4", "space_group": "P-4m2", "property": "relaxed structure and formation energy", "method": {"name": "r²SCAN", "program": "our DFT code", "known_error": "On alloys and other crystals with few anions or none in our tests, it missed measured formation enthalpies by 0.05 eV per atom and volumes by 1.5% on average. Its competing phases and elements may have used any of our builds. Put on one zero, their energies agreed within 0.13 meV per atom in nine of ten, but about one magnetic run in fifty ended in another state."}, "notes": ["A learned potential took the relaxation's first steps, and DFT finished it. No distortion of lower symmetry was looked for, except any that an order of spins or orbitals brings, so the crystal may be unstable against one.", "The values with spin–orbit coupling rest on a further run, with no atom moved. All the others leave it out. In our tests on six compounds, our DFT code and VASP differed by 0.01 eV per atom on average in the coupling's effect on the formation energy.", "The hull is built from a list of measured and predicted phases of these elements, in the same method. Most of those were relaxed by a learned potential and then loosely by DFT, which in a few left the potential's cell as it was.", "In our tests the cohesive energies of 22 transition metals missed by 0.4 eV per atom on average, and a compound carries its elements' errors in proportion.", "The states at the Fermi level are averaged over about 0.1 eV.", "A label such as Pt1 counts that element's sites, in the structure's order.", "The formation energy is relative to hcp Y (ferromagnetic in r²SCAN, unlike the real metal; the moments lower that metal by about 40 meV per Y atom), fcc Ir, fcc Pt and diamond Ge.", "Our list of phases has no other structure of this formula, so none was compared."], "structure": {"cell": {"a": 4.107, "c": 10.723}, "sites": [["Y", "2g", 0, 0.5, 0.2425], ["Ir", "1a", 0, 0, 0], ["Pt", "1b", 0.5, 0.5, 0], ["Pt", "2g", 0, 0.5, 0.6393], ["Ge", "1c", 0.5, 0.5, 0.5], ["Ge", "1d", 0, 0, 0.5], ["Ge", "2g", 0, 0.5, 0.8649]], "relaxed_in": "r²SCAN", "before_relaxation": {"source": "a calculated one from the Alexandria database", "space_group": "P-4m2", "cell": {"a": 4.134, "c": 10.842}, "sites": [["Y", "2g", 0, 0.5, 0.2412], ["Ir", "1a", 0, 0, 0], ["Pt", "1b", 0.5, 0.5, 0], ["Pt", "2g", 0, 0.5, 0.6409], ["Ge", "1c", 0.5, 0.5, 0.5], ["Ge", "1d", 0, 0, 0.5], ["Ge", "2g", 0, 0.5, 0.8651]]}}, "values": {"formation_energy_eV_per_atom": -0.92, "energy_above_hull_meV_per_atom": 14, "cohesive_energy_eV_per_atom": 5.71, "band_gap_eV": 0.0, "states_at_fermi_level_per_eV_per_atom": 0.44, "unenhanced_sommerfeld_coefficient_mJ_per_K2_per_mol_of_atoms": 1.03, "density_g_per_cm3": 11.44, "volume_Å3_per_atom": 18.08, "magnetic_order": "none", "formation_energy_with_spin_orbit_eV_per_atom": -0.906, "band_gap_with_spin_orbit_eV": 0.0, "states_at_fermi_level_with_spin_orbit_per_eV_per_atom": 0.43, "dimensions_of_bonding": 3, "is_polar": false, "nearest_neighbours_Å": {"Pt–Ge": 2.42, "Ir–Ge": 2.51, "Y–Ge": 3.12}, "neighbours": {"Y": "8 Ge (4 at 3.12 and 4 at 3.44 Å), 6 Pt (4 at 3.17 and 2 at 3.31 Å) and 2 Ir at 3.31 Å [1 more Ge at 4.05 Å]", "Ir": "4 Ge at 2.51 Å, 4 Pt at 2.90 Å and 4 Y at 3.31 Å", "Pt1": "4 Ge at 2.51 Å, 4 Ir at 2.90 Å and 4 Y at 3.31 Å", "Pt2": "5 Ge (1 at 2.42 and 4 at 2.54 Å) and 4 Y at 3.17 Å", "Ge1 and Ge2": "4 Pt at 2.54 Å, 4 Ge at 2.90 Å and 4 Y at 3.44 Å [distorted cuboctahedron]", "Ge3": "3 Pt (1 at 2.42 and 2 at 2.51 Å), 2 Ir at 2.51 Å and 4 Y at 3.12 Å"}, "lowest_mixture_of_other_formulas": [{"formula": "YPt2Ge2", "space_group": "P2_1/c", "share_of_atoms": 0.5, "formation_energy_eV_per_atom": -0.951, "structure_is_by_analogy": true}, {"formula": "YIrPtGe2", "space_group": "P4/nmm", "share_of_atoms": 0.5, "formation_energy_eV_per_atom": -0.918, "structure_is_from": "OQMD"}], "energy_above_that_mixture_meV_per_atom": 14}, "notes_on_the_results": {"notes": ["No lower state came from starting with parallel spins."]}, "run_times": {"relaxation_and_ground_state": ["The learned potential PET-MAD, first guess at the structure, which DFT may not use (10 atoms): 24 s on 4 vCPUs (AMD EPYC).", "Our DFT code, r²SCAN single point, 5 runs (10 atoms): from 12 s (196 k-points, light settings) to 26 s (486 k-points) on 4 vCPUs (AMD EPYC), summing to 1.7 min.", "Our DFT code, r²SCAN relaxation (10 atoms, 200 k-points, 6 steps): 35 s on 4 vCPUs (AMD EPYC).", "Our DFT code, r²SCAN relaxation (10 atoms, 486 k-points, 5 steps): 16 s on 16 vCPUs (AMD EPYC).", "Our DFT code, r²SCAN single point with band energies (10 atoms, 256 k-points, bands at 126 k-points): 14 s on 16 vCPUs (AMD EPYC).", "Our DFT code, r²SCAN single point with density of states (10 atoms, 147 k-points, 1,176-point k-mesh for the density of states): 29 s on 4 vCPUs (AMD EPYC).", "Our DFT code, r²SCAN+SOC single point with density of states (10 atoms, 147 k-points, 1,176-point k-mesh for the density of states): 35 s on 16 vCPUs (AMD EPYC).", "Together these used 30 vCPU-minutes."]}}